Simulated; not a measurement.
{"formula": "Ca2SiB2O7", "space_group": "P-42_1m", "property": "point defect", "of": {"defect": "Ca vacancy"}, "method": {"name": "r²SCAN supercell at one k-point, searched from several starting structures in PBEsol, corrected for its size, and set against HSE06's band edges", "program": "VASP 6.6.1, with our DFT code for the band edges and the permittivity, and pydefect 0.10.1 for the correction", "known_error": "This sort of defect wasn't checked systematically, but donors' levels deeper than 0.1 eV were 0.4 eV from measured ones on average, and anion vacancies' 0.6 eV, and localised holes were up to 0.8 eV too deep; formation energies were 0.5 eV off for Schottky and Frenkel pairs, nearly all in halides, and a like calculation of neutral oxygen vacancies was 0.8 eV off."}, "notes": ["Charges from +4 to −2 were calculated, in a supercell of 96 atoms whose images lie 10.0 Å apart. There, at one mean-value k-point, away from Γ, VASP relaxed 50 defect structures with PBEsol, and then, with r²SCAN, the best at each charge that the defect held. A relaxation stops, often at its first step in the second functional, once it is predicted to gain under 4 meV more in the first or 8 meV in the second, and that gain is counted. One that runs out of steps may have up to 50 meV left. The size correction (after Kumagai and Oba) uses a static permittivity of 7.6 to 9.4 by axis.", "The remaining notes are on the crystal's structure and ground state.", "The gap in r²SCAN is typically 20 to 30% too narrow, by our tests."], "caution": "Some of these results are doubtful; see the notes after them.", "structure": {"cell": {"a": 7.103, "c": 4.806}, "sites": [["Ca", "4e", 0.1604, 0.6604, 0.4895], ["Si", "2a", 0, 0, 0], ["B", "4e", 0.3671, 0.8671, 0.0381], ["O", "2c", 0, 0.5, 0.8413], ["O", "4e", 0.3559, 0.8559, 0.7513], ["O", "8f", 0.0788, 0.1763, 0.813]], "relaxed_in": "r²SCAN", "starting_structure": "a measured one from the Crystallography Open Database"}, "values": {"host_band_gap_eV": 7.72, "stable_charges": null, "transition_levels": [{"charges": "0/-1", "above_valence_band_eV": null, "below_conduction_band_eV": null}, {"charges": "-1/-2", "above_valence_band_eV": 2.88, "below_conduction_band_eV": 4.85, "kind": "hole localised at the defect"}], "formation_energy_with_fermi_level_at_valence_band_top_eV": {"+2": 2.21, "0": null, "-1": 5.21, "-2": 8.09}, "formation_energy_with_fermi_level_in_mid_gap_eV": 0.36, "growth_for_these_energies": {"favours_the_defect": "most", "chemical_potentials_from_elements_at_0_K_eV": {"Ca": -6.15}, "in_equilibrium_with": ["O₂ gas at 1000 K and 1 bar", "solid CaB₂O₄ from the Materials Project", "solid CaSi₂B₂O₈ from the Materials Project"]}, "opposite_growth": {"chemical_potentials_from_elements_at_0_K_eV": {"Ca": -2.62}, "in_equilibrium_with": ["solid CaSiO₃ from the Materials Project", "solid B₆O from the Materials Project", "solid Ca₂B₂O₅ from the Materials Project"], "adds_to_formation_energy_eV": 3.53}, "unpaired_electrons": {"-1": 1, "-2": 0}, "capture_of_a_carrier": {"charge_before": -1, "captures": "electron", "zero_phonon_line_eV": 4.85, "relaxation_energy_eV": 1.34, "mean_phonon_energy_meV": 98, "huang_rhys_factor": 13.7, "classical_barrier_to_nonradiative_capture_eV": 2.29, "emission_peak_if_radiative_eV": 3.5, "emission_width_at_300_K_eV": 0.87}}, "ground_state": {"method": "r²SCAN", "program": "our DFT code", "energy_above_hull_meV_per_atom": 0, "magnetic_order": "none"}, "notes_on_the_results": {"notes": ["Aligned by the mean electrostatic potential, HSE06's valence-band top lies 0.83 eV below r²SCAN's, and its conduction-band bottom 0.28 eV above r²SCAN's, whose gap is 6.62 eV with the supercell's settings. Unless it is said below, a deep level stays put while those edges move, so its depth changes by that edge's shift.", "The level (0/−1) isn't given: a further hole may well be held like the one before it, but this method can't show how deeply. At the level (−1/−2) the hole is localised on a single O (one with 1 B and 2 Ca neighbours). Its energy is taken from the orbital that it empties, in the distorted cell with that orbital filled, since r²SCAN would spread it out, and moves with the valence-band top from r²SCAN to HSE06.", "At a charge of −2, its 8 nearest O (at first 2.33 to 2.58 Å away) move about 0.1 Å outwards. At a charge of +2, one O atom nearby moves 2.6 Å, into the empty site, and then has 2 O at 1.48 Å. At a charge of −1 the defect has the localised hole. 81% of its orbital is on one O, with 8% on another O nearby. The first O's bond to B, of 1.34 Å, lengthens by 0.10 Å, and its 2 bonds to Ca, of 2.36 Å, lengthen by 0.10 Å.", "At a charge of −1 the defect can capture an electron from the conduction-band bottom, which frees 4.85 eV. The atoms then move, by 1.7 amu^½ Å in mass-weighted distance, and give 1.34 eV to phonons, so the emission peaks at 3.50 eV. Of that relaxation, 0.38 eV is the correction for the cell's size, mostly for the ions' polarisation beyond it. The motion and its forces are only those within the cell. By the forces that set off that motion, the phonons' mean energy is 98 meV, and so the Huang–Rhys factor is 14. That makes the band 0.85 eV wide at half its height in the cold, and 0.87 eV at 300 K. The two states' parabolas cross 2.3 eV up, which is the classical barrier to capture without light. Any error in HSE06's gap passes into these energies. Stiff modes rule the phonons' mean energy, so the Huang–Rhys factor is a lower bound. In our tests in GaN, this method's emission peaks were 0.15 to 0.9 eV too low.", "At a charge of +4 and 0 at least one starting structure didn't settle, or rearranged the whole cell, and is left out. At a charge of 0 or above, the vacancy's holes can bond the anions around it in many ways. So further starting structures brought those anions together, or moved one towards the empty site. The most promising new structures, if any, were also relaxed in r²SCAN, and count where it finds them clearly lower. A still lower one isn't ruled out.", "These further numbers aren't settled. States at a charge of +3 and 0 aren't counted, since this method can't put a further, loosely held hole on the same footing as the trapped first one. If they are counted, then by r²SCAN's own states, at +4, +3, +2, +1, 0, −1 and −2, without the trapped one, (+3/+2) lies 0.58 eV above the valence-band top, (+2/0) lies 1.15 eV above the valence-band top and (0/−1) lies 1.46 eV above the valence-band top.", "By this method a hole also traps itself in the perfect crystal, by 1.10 eV, so no more than the rest of its depth binds it to the defect. Whether a charge more positive than 0 is stable isn't known, since that turns on an energy that this method can't give.", "These numbers aren't settled, and are only for information. The charges that came out stable are +2, −1 and −2. With the Fermi level at the valence-band top, the formation energy came out at 3.54 eV at a charge of +1 and 4.96 eV or less at 0. A bound isn't a run's energy, but that of the next charge with a weakly bound carrier added. Counted from the valence-band top, the runs put the level (+2/−1) at 1.00 eV.", "O₂ is taken as no richer than at 1000 K and 1 bar, and all else is at 0 K. With the Fermi level less than 3.68 eV below the conduction-band bottom its energy is below zero, so it would form until it had pushed the Fermi level back.", "Only the nearest neighbours are listed, so longer bonds may be left out. HSE06 often makes so wide a gap too narrow, by a few tenths of an eV or, in the widest, by over 2 eV, so levels may lie further from one edge or both than is given, and one just inside the true gap may be missed. The edges' error also passes into the formation energies of charged states, and of those with a shallow or localised carrier."]}, "run_times": {"this_property": ["Our DFT code, r²SCAN single point (24 atoms, 48 k-points): 16 s on 4 vCPUs (Intel Xeon).", "Our DFT code, HSE06 single point with band energies (24 atoms, 36 k-points, bands at 1 k-point): 24 s on 16 vCPUs (AMD EPYC).", "Our DFT code, r²SCAN single point with band energies (24 atoms, 108 k-points, bands at 4 k-points): 21 s on 4 vCPUs (Intel Xeon).", "Our DFT code, r²SCAN DFPT Γ-point phonons, permittivity and Born charges with their ground state (24 atoms, 48 k-points, further k-points of its own for the field's response): 52 s on 16 vCPUs (AMD EPYC).", "pydefect, finite-size charge corrections, 43 runs: 1 to 5 s each on 4 vCPUs, summing to 1.8 min.", "Its runs, timed or not, include those on the perfect crystal, and any on an element, but not those behind its hull of competing phases."]}}